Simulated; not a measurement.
{"formula": "TaNbCo2Sn2", "space_group": "Pm", "property": "relaxed structure and formation energy", "method": {"name": "r²SCAN", "program": "dft", "known_error": "On alloys and other crystals with few anions or none in our tests, it missed measured formation enthalpies by 0.05 eV per atom and volumes by 1.5% on average. Its competing phases and elements may have used any of our builds. Put on one zero, their energies agreed within 0.13 meV per atom in nine of ten, but about one magnetic run in fifty ended in another state."}, "notes": ["A learned potential took the relaxation's first steps, and DFT finished it. No distortion of lower symmetry was looked for, except any that an order of spins or orbitals brings, so the crystal may be unstable against one.", "The values with spin–orbit coupling rest on a further run, with no atom moved. All the others leave it out.", "The hull is built from a list of measured and predicted phases of these elements, in the same method. Most of those were relaxed by a learned potential and then loosely by DFT, which in a few left the potential's cell as it was.", "In our tests the cohesive energies of 22 transition metals missed by 0.4 eV per atom on average, and a compound carries its elements' errors in proportion.", "A label such as Ta1 counts that element's sites, in the structure's order.", "Our list of phases has no other structure of this formula, so none was compared.", "r²SCAN puts the magnetic metals Cr, Fe and Co too low in energy beside many of their compounds, so one that has been made can seem unstable, most of all where that element is among its competing phases. In our tests, the formation energies of CoSb, Co₂P, Zr₂Co, HfCo₂, FeGe, FeSi and Cr₃Si lay about 0.1 to 0.2 eV per atom above measured ones, but those of Pt's alloys with Cr or Fe (CrPt₃, FePt, FePt₃ and Fe₃Pt) lay about as far below.", "In an intermetallic compound, boride, carbide or silicide of a transition metal, the gap in r²SCAN can be too wide as well as too narrow."], "values": {"formation_energy_eV_per_atom": -0.274, "energy_above_hull_meV_per_atom": 0, "cohesive_energy_eV_per_atom": 5.33, "band_gap_eV": 1.18, "gap_is_direct": false, "least_direct_gap_eV": 1.24, "density_g_per_cm3": 10.05, "volume_Å3_per_atom": 17.33, "magnetic_order": "none", "formation_energy_with_spin_orbit_eV_per_atom": -0.274, "band_gap_with_spin_orbit_eV": 1.15, "least_direct_gap_with_spin_orbit_eV": 1.21, "dimensions_of_bonding": 3, "is_polar": true, "nearest_neighbours_Å": {"Co–Sn": 2.56, "Ta–Co": 2.56, "Nb–Co": 2.57}, "neighbours": {"Ta1, Ta2, Ta3 and Ta4": "4 Co at 2.56 to 2.57 Å and 6 Sn at 2.96 Å", "Nb1, Nb2, Nb3 and Nb4": "4 Co at 2.57 Å and 6 Sn at 2.96 to 2.97 Å", "Co1, Co5 and Co7": "2 Ta at 2.56 Å, 4 Sn at 2.56 to 2.57 Å and 2 Nb at 2.57 Å", "Co2, Co4 and Co8": "1 Ta at 2.56 Å, 4 Sn at 2.56 to 2.57 Å and 3 Nb at 2.57 Å", "Co3": "4 Sn at 2.56 Å and 4 Ta at 2.57 Å", "Co6": "4 Sn (2 at 2.56 and 2 at 2.57 Å), 3 Ta (1 at 2.56 and 2 at 2.57 Å) and 1 Nb at 2.57 Å", "Sn1 and Sn5": "4 Co at 2.56 to 2.57 Å, 2 Ta at 2.96 Å and 4 Nb at 2.96 Å", "Sn2 and Sn6": "4 Co at 2.56 to 2.57 Å, 4 Ta at 2.96 Å and 2 Nb at 2.96 Å", "Sn3": "4 Co at 2.57 Å, 1 Ta at 2.96 Å and 5 Nb (4 at 2.96 and 1 at 2.97 Å)", "Sn4 and Sn7": "4 Co at 2.56 to 2.57 Å, 3 Ta at 2.96 Å and 3 Nb at 2.96 to 2.97 Å", "Sn8": "4 Co at 2.56 Å, 5 Ta at 2.96 Å and 1 Nb at 2.97 Å"}, "lowest_mixture_of_other_formulas": [{"formula": "NbCoSn", "space_group": "F-43m", "share_of_atoms": 0.5, "formation_energy_eV_per_atom": -0.299, "structure_is_from": "the Materials Project"}, {"formula": "TaCoSn", "space_group": "F-43m", "share_of_atoms": 0.5, "formation_energy_eV_per_atom": -0.248, "structure_is_by_analogy": true}], "energy_above_that_mixture_meV_per_atom": 0}, "structure": {"cell": {"a": 8.379, "b": 4.19, "c": 12.569, "beta": 109.47}, "sites": [["Ta", "1a", 0, 0, 0], ["Ta", "1a", 0.2498, 0, 0.4998], ["Ta", "1a", 0.4998, 0, -0.0001], ["Ta", "1b", 0.6249, 0.5, 0.7498], ["Nb", "1a", 0.75, 0, 0.4999], ["Nb", "1b", 0.1249, 0.5, 0.7499], ["Nb", "1b", 0.3751, 0.5, 0.25], ["Nb", "1b", 0.8748, 0.5, 0.2499], ["Co", "1a", 0.1877, 0, 0.8754], ["Co", "1a", 0.437, 0, 0.3752], ["Co", "1a", 0.6873, 0, 0.8749], ["Co", "1a", 0.9381, 0, 0.3751], ["Co", "1b", 0.062, 0.5, 0.1243], ["Co", "1b", 0.3129, 0.5, 0.6248], ["Co", "1b", 0.5622, 0.5, 0.1243], ["Co", "1b", 0.812, 0.5, 0.6252], ["Sn", "1a", 0.1248, 0, 0.2497], ["Sn", "1a", 0.3753, 0, 0.7499], ["Sn", "1a", 0.6248, 0, 0.2497], ["Sn", "1a", 0.8748, 0, 0.7503], ["Sn", "1b", 0.0004, 0.5, 0.5001], ["Sn", "1b", 0.2499, 0.5, 0.9999], ["Sn", "1b", 0.4997, 0.5, 0.5001], ["Sn", "1b", 0.7497, 0.5, 0.9995]], "relaxed_in": "r²SCAN", "before_relaxation": {"source": "a calculated one from the Open Quantum Materials Database", "space_group": "Pm", "cell": {"a": 8.421, "b": 4.21, "c": 12.632, "beta": 109.47}, "sites": [["Ta", "1a", 0, 0, 0], ["Ta", "1a", 0.2498, 0, 0.4999], ["Ta", "1a", 0.4999, 0, 0], ["Ta", "1b", 0.6249, 0.5, 0.7498], ["Nb", "1a", 0.7499, 0, 0.4998], ["Nb", "1b", 0.1248, 0.5, 0.7498], ["Nb", "1b", 0.375, 0.5, 0.25], ["Nb", "1b", 0.8748, 0.5, 0.25], ["Co", "1a", 0.1876, 0, 0.8754], ["Co", "1a", 0.437, 0, 0.3752], ["Co", "1a", 0.6874, 0, 0.8749], ["Co", "1a", 0.938, 0, 0.3751], ["Co", "1b", 0.0621, 0.5, 0.1244], ["Co", "1b", 0.3128, 0.5, 0.6247], ["Co", "1b", 0.5621, 0.5, 0.1244], ["Co", "1b", 0.812, 0.5, 0.6252], ["Sn", "1a", 0.1249, 0, 0.2499], ["Sn", "1a", 0.375, 0, 0.7499], ["Sn", "1a", 0.6248, 0, 0.2498], ["Sn", "1a", 0.8748, 0, 0.75], ["Sn", "1b", 0, 0.5, 0.5], ["Sn", "1b", 0.2499, 0.5, 0.9999], ["Sn", "1b", 0.4998, 0.5, 0.5], ["Sn", "1b", 0.7498, 0.5, 0.9998]]}}, "notes_on_the_results": {"notes": ["The formation energy is relative to bcc Ta, bcc Nb, ferromagnetic fcc Co (lower in r²SCAN than its usual form) and grey Sn.", "No moments survive from a start with parallel spins.", "The band gap is indirect, from the zone-boundary point k = (0, 0, 0.5) to the zone-boundary point k = (0, 0.5, 0.5). The least direct gap lies at the zone-boundary point k = (0, 0.5, 0.5). Here k is in the reciprocal axes of the conventional cell."]}, "run_times": {"relaxation_and_ground_state": ["The learned potential PET-OMat, first guess at the structure, which DFT may not use (24 atoms): 8 s on 4 vCPUs (AMD EPYC).", "r²SCAN single point, 2 runs (24 atoms): 23 s (18 k-points) and 61 s (24 k-points, spin-polarised) on 4 vCPUs (AMD EPYC).", "r²SCAN single point (24 atoms, 120 k-points): 24 s on 16 vCPUs (AMD EPYC).", "r²SCAN relaxation (24 atoms, 24 k-points, 4 steps): 17 s on 16 vCPUs (AMD EPYC).", "r²SCAN single point with band energies, 2 runs (24 atoms, 24 k-points): 29 s (bands at 41 k-points) and 33 s (bands at 57 k-points) on 16 vCPUs (AMD EPYC).", "r²SCAN single point with band energies (24 atoms, 24 k-points, bands at 11 k-points): 39 s on 4 vCPUs (AMD EPYC).", "r²SCAN+SOC single point with band energies (24 atoms, 18 k-points, bands at 11 k-points): 44 s on 16 vCPUs (AMD EPYC).", "Together these used 48 vCPU-minutes."]}}